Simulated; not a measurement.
{"formula": "YMgAg2", "space_group": "Fm-3m", "property": "plasma frequency and Fermi velocity", "method": {"name": "r²SCAN", "program": "The DFT code and BoltzTraP2 26.3.1", "known_error": "In our tests on 28 metals, its plasma frequencies missed the measured ones by 13% in the median and were mostly too high, most of all in the magnets Fe and FeSn, at 1.7 and 2.6 times the measured."}, "notes": ["BoltzTraP2 interpolated the bands from 220 irreducible k-points. The sums over the Fermi surface are at 300 K, without spin–orbit coupling. The plasma frequency is Drude's, unscreened. All electrons are taken to have one mean free path λ, which isn't calculated. Correlations that make electrons heavier are left out."], "values": {"plasma_frequency_eV": 5.48, "rms_fermi_velocity_1e5_m_per_s": 6.15, "resistivity_times_mean_free_path_1e-16_ohm_m2": 10.7}, "structure": {"cell": {"a": 6.964}, "sites": [["Y", "4a", 0, 0, 0], ["Mg", "4b", 0.5, 0.5, 0.5], ["Ag", "8c", 0.25, 0.25, 0.25]], "relaxed_in": "r²SCAN", "starting_structure": "a calculated one from the Materials Project"}, "ground_state": {"method": "r²SCAN", "program": "dft", "energy_above_hull_meV_per_atom": 0, "magnetic_order": "none"}, "notes_on_the_results": {"notes": ["On their own k-mesh, these sums have 0.64 states per eV and atom at the Fermi level."]}, "run_times": {"this_property": ["r²SCAN single point with band energies, 5 runs (4 atoms, 8×8×8 k-mesh): from 7 s (bands at 45 k-points) to 13 s (bands at 320 k-points) on 4 vCPUs (AMD EPYC), summing to 50 s.", "BoltzTraP2, band interpolation and Boltzmann transport, 3 runs (4 atoms, 4 bands): from 12 s (45 irreducible k-points) to 14 s (220 irreducible k-points) on 4 vCPUs (AMD EPYC), summing to 39 s.", "Together these used 5.9 vCPU-minutes."]}}